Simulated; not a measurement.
{"series": "Responses to fields and strains: ZrO2 with 2n Pr on cation sites and n anion vacancies, in a cell of 32 formula units, stress-free", "what_changes": "the number n", "about": "These values are gathered from the members' own records, and the series may have further members that aren't given here. A pair of members is compared in the methods that have both. The methods disagree on it if two put it in opposite orders, each by more than any stated margin, and it's otherwise too close to tell if one is within that margin. Signs are counted likewise. A percentage is null where the mean size is within the margin. Agreement between methods doesn't show that they're right.", "quantities": [{"quantity": "the polar phase's mean static permittivity", "methods_and_checks": ["DFT, for one domain at 0 K, from structures that the learned potential PET-MAD proposed. Each functional has its own relaxations. Against measurements, the static permittivity of stress-free cells in r²SCAN+rVV10 had errors of −31 to +145% (8 values) in HfO2 and its alloys and −11 to +27% (6 values) in ZrO2 and its alloys."], "members": [{"member": "n = 0 (Zr32O64)", "r²SCAN+rVV10": 25.0, "r²SCAN": 25.8, "PBEsol": 26.4, "LDA": 24.5, "HSE06": 24.8}, {"member": "n = 1 (Zr30Pr2O63)", "r²SCAN+rVV10": 25.9, "r²SCAN": 26.8, "PBEsol": 27.3, "LDA": 25.6, "HSE06": 25.8}, {"member": "n = 2 (Zr28Pr4O62)", "note": "In every method the polar cell lies 41 to 42% of the way from the pure phase to the tetragonal phase, so its piezoelectric constants can be far from an undistorted one's.", "r²SCAN+rVV10": 29.9, "r²SCAN": 30.7, "PBEsol": 31.9, "HSE06": 29.5}, {"member": "n = 3 (Zr26Pr6O61)", "note": "No value in r²SCAN+rVV10. It relaxed to a structure nearer to the tetragonal phase."}], "agreement": {"margin": 0.3, "all methods": {"on_each_member's_sign": {"agree": 3, "disagree": 0}, "on_each_pair's_order": {"agree": 3, "disagree": 0}}, "r²SCAN against r²SCAN+rVV10": {"on_each_member's_sign": {"agree": 3, "disagree": 0}, "on_each_pair's_order": {"agree": 3, "disagree": 0}, "mean_difference": 0.833, "mean_absolute_difference_as_percent_of_the_mean_size": 3.1, "mean_absolute_difference_in_changes_between_members_as_percent_of_their_mean_size": 2.0}, "PBEsol against r²SCAN+rVV10": {"on_each_member's_sign": {"agree": 3, "disagree": 0}, "on_each_pair's_order": {"agree": 3, "disagree": 0}, "mean_difference": 1.6, "mean_absolute_difference_as_percent_of_the_mean_size": 5.9, "mean_absolute_difference_in_changes_between_members_as_percent_of_their_mean_size": 12.2}, "HSE06 against r²SCAN+rVV10": {"on_each_member's_sign": {"agree": 3, "disagree": 0}, "on_each_pair's_order": {"agree": 3, "disagree": 0}, "mean_difference": -0.233, "mean_absolute_difference_as_percent_of_the_mean_size": 0.9, "mean_absolute_difference_in_changes_between_members_as_percent_of_their_mean_size": 6.1}, "LDA against r²SCAN+rVV10": {"on_each_member's_sign": {"agree": 2, "disagree": 0}, "on_each_pair's_order": {"agree": 1, "disagree": 0}, "mean_difference": -0.4, "mean_absolute_difference_as_percent_of_the_mean_size": 1.6, "mean_absolute_difference_in_changes_between_members_as_percent_of_their_mean_size": 22.2}}}, {"quantity": "the polar phase's e33, in C/m²", "methods_and_checks": ["DFT, for one domain at 0 K, from structures that the learned potential PET-MAD proposed. Each functional has its own relaxations. Signs are for an axis along the polarisation, as counted from the fluorite structure. This quantity wasn't checked against measurements in HfO2 or ZrO2."], "members": [{"member": "n = 0 (Zr32O64)", "r²SCAN+rVV10": -1.66, "r²SCAN": -1.48, "PBEsol": -1.56, "LDA": -1.78, "HSE06": -1.41}, {"member": "n = 1 (Zr30Pr2O63)", "r²SCAN+rVV10": -1.74, "r²SCAN": -1.53, "PBEsol": -1.62, "LDA": -1.88, "HSE06": -1.43}, {"member": "n = 2 (Zr28Pr4O62)", "note": "In every method the polar cell lies 41 to 42% of the way from the pure phase to the tetragonal phase, so its piezoelectric constants can be far from an undistorted one's.", "PBEsol": -0.01, "HSE06": -0.21}, {"member": "n = 3 (Zr26Pr6O61)", "note": "No value in r²SCAN+rVV10. It relaxed to a structure nearer to the tetragonal phase."}]}, {"quantity": "the polar phase's d33 with its plane clamped, in pm/V", "methods_and_checks": ["DFT, for one domain at 0 K, from structures that the learned potential PET-MAD proposed. Each functional has its own relaxations. Signs are for an axis along the polarisation, as counted from the fluorite structure. This quantity wasn't checked against measurements in HfO2 or ZrO2."], "members": [{"member": "n = 0 (Zr32O64)", "r²SCAN+rVV10": -4.43, "r²SCAN": -3.9, "PBEsol": -4.29, "LDA": -4.76, "HSE06": -3.56}, {"member": "n = 1 (Zr30Pr2O63)", "r²SCAN+rVV10": -5.05, "r²SCAN": -4.37, "PBEsol": -4.81, "LDA": -5.42, "HSE06": -3.9}, {"member": "n = 2 (Zr28Pr4O62)", "note": "In every method the polar cell lies 41 to 42% of the way from the pure phase to the tetragonal phase, so its piezoelectric constants can be far from an undistorted one's.", "r²SCAN": -0.51, "PBEsol": -0.03, "HSE06": -0.56}, {"member": "n = 3 (Zr26Pr6O61)", "note": "No value in r²SCAN+rVV10. It relaxed to a structure nearer to the tetragonal phase."}]}, {"quantity": "the tetragonal phase's mean static permittivity", "methods_and_checks": ["DFT, for one domain at 0 K, from structures that the learned potential PET-MAD proposed. Each functional has its own relaxations. Against measurements, the static permittivity of stress-free cells in r²SCAN+rVV10 had errors of −31 to +145% (8 values) in HfO2 and its alloys and −11 to +27% (6 values) in ZrO2 and its alloys."], "members": [{"member": "n = 0 (Zr32O64)", "r²SCAN+rVV10": 48.7, "r²SCAN": 56.8, "PBEsol": 51.5, "LDA": 40.2, "HSE06": 52.3}, {"member": "n = 1 (Zr30Pr2O63)", "r²SCAN+rVV10": 49.0, "r²SCAN": 57.9, "PBEsol": 51.3, "LDA": 39.7, "HSE06": 61.8}, {"member": "n = 2 (Zr28Pr4O62)", "r²SCAN+rVV10": 35.7, "r²SCAN": 41.2, "PBEsol": 37.6, "LDA": 32.2, "HSE06": 44.8}, {"member": "n = 3 (Zr26Pr6O61)", "note": "In r²SCAN+rVV10 it's nearer to the cubic phase than to the tetragonal one. In every method the tetragonal cell has distorted with the cell's own period, and only 31 to 43% of the Hf and Zr that could have eight bonds keep them. That can halve its permittivity.", "r²SCAN+rVV10": 32.1, "r²SCAN": 32.9, "PBEsol": 33.7, "LDA": 31.6, "HSE06": 31.1}], "agreement": {"margin": 0.4, "all methods": {"on_each_member's_sign": {"agree": 4, "disagree": 0}, "on_each_pair's_order": {"agree": 5, "disagree": 1}}, "r²SCAN against r²SCAN+rVV10": {"on_each_member's_sign": {"agree": 4, "disagree": 0}, "on_each_pair's_order": {"agree": 5, "disagree": 0, "too_close_to_tell": 1}, "mean_difference": 5.82, "mean_absolute_difference_as_percent_of_the_mean_size": 14.1, "mean_absolute_difference_in_changes_between_members_as_percent_of_their_mean_size": 42.2}, "PBEsol against r²SCAN+rVV10": {"on_each_member's_sign": {"agree": 4, "disagree": 0}, "on_each_pair's_order": {"agree": 5, "disagree": 0, "too_close_to_tell": 1}, "mean_difference": 2.15, "mean_absolute_difference_as_percent_of_the_mean_size": 5.2, "mean_absolute_difference_in_changes_between_members_as_percent_of_their_mean_size": 6.3}, "LDA against r²SCAN+rVV10": {"on_each_member's_sign": {"agree": 4, "disagree": 0}, "on_each_pair's_order": {"agree": 5, "disagree": 0, "too_close_to_tell": 1}, "mean_difference": -5.45, "mean_absolute_difference_as_percent_of_the_mean_size": 13.2, "mean_absolute_difference_in_changes_between_members_as_percent_of_their_mean_size": 49.3}, "HSE06 against r²SCAN+rVV10": {"on_each_member's_sign": {"agree": 4, "disagree": 0}, "on_each_pair's_order": {"agree": 5, "disagree": 0, "too_close_to_tell": 1}, "mean_difference": 6.12, "mean_absolute_difference_as_percent_of_the_mean_size": 16.0, "mean_absolute_difference_in_changes_between_members_as_percent_of_their_mean_size": 73.6}}}, {"quantity": "the monoclinic phase's mean static permittivity", "methods_and_checks": ["DFT, for one domain at 0 K, from structures that the learned potential PET-MAD proposed. Each functional has its own relaxations. Against measurements, the static permittivity of stress-free cells in r²SCAN+rVV10 had errors of −31 to +145% (8 values) in HfO2 and its alloys and −11 to +27% (6 values) in ZrO2 and its alloys."], "members": [{"member": "n = 0 (Zr32O64)", "r²SCAN+rVV10": 19.8, "r²SCAN": 20.1, "PBEsol": 20.6, "LDA": 19.5, "HSE06": 19.2}, {"member": "n = 1 (Zr30Pr2O63)", "r²SCAN+rVV10": 20.3, "r²SCAN": 20.7, "PBEsol": 21.1, "LDA": 19.9, "HSE06": 19.9}, {"member": "n = 2 (Zr28Pr4O62)", "r²SCAN+rVV10": 20.3, "r²SCAN": 20.9, "PBEsol": 21.2, "LDA": 19.8, "HSE06": 20.1}, {"member": "n = 3 (Zr26Pr6O61)", "r²SCAN+rVV10": 21.0, "r²SCAN": 21.2, "PBEsol": 21.6, "LDA": 20.4, "HSE06": 20.4}], "agreement": {"margin": 0.2, "all methods": {"on_each_member's_sign": {"agree": 4, "disagree": 0}, "on_each_pair's_order": {"agree": 5, "disagree": 0, "too_close_to_tell": 1}}, "r²SCAN against r²SCAN+rVV10": {"on_each_member's_sign": {"agree": 4, "disagree": 0}, "on_each_pair's_order": {"agree": 5, "disagree": 0, "too_close_to_tell": 1}, "mean_difference": 0.375, "mean_absolute_difference_as_percent_of_the_mean_size": 1.8, "mean_absolute_difference_in_changes_between_members_as_percent_of_their_mean_size": 36.1}, "PBEsol against r²SCAN+rVV10": {"on_each_member's_sign": {"agree": 4, "disagree": 0}, "on_each_pair's_order": {"agree": 5, "disagree": 0, "too_close_to_tell": 1}, "mean_difference": 0.775, "mean_absolute_difference_as_percent_of_the_mean_size": 3.8, "mean_absolute_difference_in_changes_between_members_as_percent_of_their_mean_size": 25.0}, "LDA against r²SCAN+rVV10": {"on_each_member's_sign": {"agree": 4, "disagree": 0}, "on_each_pair's_order": {"agree": 5, "disagree": 0, "too_close_to_tell": 1}, "mean_difference": -0.45, "mean_absolute_difference_as_percent_of_the_mean_size": 2.2, "mean_absolute_difference_in_changes_between_members_as_percent_of_their_mean_size": 27.8}, "HSE06 against r²SCAN+rVV10": {"on_each_member's_sign": {"agree": 4, "disagree": 0}, "on_each_pair's_order": {"agree": 5, "disagree": 0, "too_close_to_tell": 1}, "mean_difference": -0.45, "mean_absolute_difference_as_percent_of_the_mean_size": 2.2, "mean_absolute_difference_in_changes_between_members_as_percent_of_their_mean_size": 38.9}}}]}